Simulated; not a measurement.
{"formula": "ZrPdAl2", "space_group": "Pnma", "property": "plasma frequency and Fermi velocity", "method": {"name": "r²SCAN", "program": "The DFT code and BoltzTraP2 26.3.1", "known_error": "In our tests on 28 metals, its plasma frequencies missed the measured ones by 13% in the median and were mostly too high, most of all in the magnets Fe and FeSn, at 1.7 and 2.6 times the measured."}, "notes": ["BoltzTraP2 interpolated the bands from 6380 irreducible k-points. The sums over the Fermi surface are at 300 K, without spin–orbit coupling. The plasma frequency is Drude's, unscreened. All electrons are taken to have one mean free path λ, which isn't calculated. Correlations that make electrons heavier are left out."], "structure": {"cell": {"a": 6.468, "b": 4.204, "c": 9.964}, "sites": [["Zr", "4c", 0.2413, 0.25, 0.1724], ["Pd", "4c", 0.438, 0.25, 0.9031], ["Al", "4c", 0.0639, 0.25, 0.8367], ["Al", "4c", 0.2756, 0.25, 0.4617]], "relaxed_in": "r²SCAN", "starting_structure": "a calculated one from the Alexandria database"}, "values": {"plasma_frequency_eV": 1.54, "rms_fermi_velocity_1e5_m_per_s": 3.19, "resistivity_times_mean_free_path_1e-16_ohm_m2": 70.2, "lowest_plasma_frequency_eV": 1.25, "highest_plasma_frequency_eV": 1.79, "resistivity_times_mean_free_path_along_best_axis_1e-16_ohm_m2": 53.4, "resistivity_times_mean_free_path_along_worst_axis_1e-16_ohm_m2": 98.7}, "ground_state": {"method": "r²SCAN", "program": "dft", "energy_above_hull_meV_per_atom": 50, "magnetic_order": "none"}, "notes_on_the_results": {"notes": ["The plasma frequency is 1.79 eV along b, 1.54 along a and 1.25 along c, with a root mean square of 1.54. On their own k-mesh, these sums have 0.15 states per eV and atom at the Fermi level.", "The resistivity times λ is 53.4 × 10⁻¹⁶ Ω m² along b, 71.9 along a and 98.7 along c, with a harmonic mean of 70.2.", "The remaining notes are on the crystal's structure and ground state.", "Another structure of this formula, one from Alexandria in space group Cmcm, lies 15 meV per atom below the crystal."]}, "run_times": {"this_property": ["r²SCAN single point with band energies, 18 runs (16 atoms, 168 k-points): from 7 s (bands at 144 k-points) to 51 s (bands at 761 k-points) on 16 vCPUs, summing to 7.5 min.", "BoltzTraP2, band interpolation and Boltzmann transport, 5 runs (16 atoms, 8 bands): from 3 s (65 irreducible k-points) to 34 s (2,282 irreducible k-points) on 4 vCPUs (AMD EPYC), summing to 50 s.", "BoltzTraP2, band interpolation and Boltzmann transport (16 atoms, 8 bands, 6,380 irreducible k-points): 2.1 min on 32 vCPUs (AMD EPYC).", "Together these used 3.2 vCPU-hours."]}}